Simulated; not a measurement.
{"formula": "C14H12CdN6O2S2", "space_group": "P2_1/c", "property": "one free layer's structure and bands, and the energy to peel it off the crystal", "method": {"name": "r²SCAN+rVV10, with HSE06 for the gap that is marked so", "program": "dft", "known_error": "In our tests its exfoliation energies lay within the wide scatter of measurements for three crystals and 35% under the one measurement for a fourth, the gaps of 11 monolayers were on average a fifth narrower than tunnelling spectra give on a substrate (which itself narrows them), and the ionisation energies of three dichalcogenides were within 0.15 eV of the usual values on a substrate, so that with the narrow gaps their affinities came out 0.4 to 0.6 eV too large, while wide-gap BN's ionisation energy was 1.5 eV too small. Those tests were all without HSE06."}, "notes": ["The layers touch through hydrogen atoms and may be held by hydrogen bonds, which hold none of the crystals in our tests.", "X lies along the layer's a, and Y along its b.", "The layer's values leave out spin–orbit coupling.", "The shortest contact between the crystal's layers is O–H.", "The layer was relaxed with about 14 Å of vacuum between its images, keeping its symmetry, and wasn't tested for distortions or unstable vibrations. Its cell is converged to about 0.3% by its stress, with any steps made between relaxations in fixed cells.", "The space group and the ground state are the bulk crystal's, as are the sizes of the errors in the later notes, though their warnings about the method hold for the layer too.", "The remaining notes are on the crystal's structure and ground state.", "The gap in r²SCAN+rVV10 is typically 20 to 30% too narrow, by our tests."], "caution": "Some of these results are doubtful; see the notes after them.", "values": {"exfoliation_energy_meV_per_Å2": 27.1, "exfoliation_energy_meV_per_atom": 28, "exfoliation_energy_without_relaxing_the_layer_meV_per_Å2": 38.2, "layer_band_gap_eV": 3.0, "layer_gap_is_direct": null, "layer_least_direct_gap_eV": 3.03, "layer_least_direct_gap_at": "Y", "layer_band_gap_hse06_eV": 3.83, "layer_ionisation_energy_eV": 6.36, "layer_electron_affinity_eV": 3.36, "layer_magnetic_order": "none", "layer_thickness_between_outermost_nuclei_Å": 11.59, "layer_strain_when_freed_percent": {"least": -6.7, "greatest": 4.4}, "layer_spacing_in_the_crystal_Å": 10.8, "shortest_contact_between_layers_Å": 1.9}, "structure": {"free_layer": {"layer_group_in_its_standard_setting": "p2_1/b11", "cell": {"a": 7.531, "b": 9.774, "gamma": 90.0}, "columns": ["element", "x", "y", "height_Å"], "atoms": [["Cd", 0.0, 0.5, 0.0], ["Cd", 0.5, 0.0, 0.0], ["C", 0.009, 0.8286, -5.086], ["C", 0.509, 0.6714, -5.086], ["C", 0.3801, 0.6251, -4.038], ["C", 0.8801, 0.8749, -4.038], ["C", 0.3233, 0.4905, -3.889], ["C", 0.8233, 0.0095, -3.889], ["C", 0.3193, 0.7223, -3.135], ["C", 0.8193, 0.7777, -3.135], ["C", 0.2116, 0.4585, -2.835], ["C", 0.7116, 0.0415, -2.835], ["C", 0.2088, 0.6819, -2.104], ["C", 0.7088, 0.8181, -2.104], ["C", 0.115, 0.1735, -0.857], ["C", 0.615, 0.3265, -0.857], ["C", 0.385, 0.6735, 0.857], ["C", 0.885, 0.8265, 0.857], ["C", 0.2912, 0.1819, 2.104], ["C", 0.7912, 0.3181, 2.104], ["C", 0.2884, 0.9585, 2.835], ["C", 0.7884, 0.5415, 2.835], ["C", 0.1807, 0.2223, 3.135], ["C", 0.6807, 0.2777, 3.135], ["C", 0.1767, 0.9905, 3.889], ["C", 0.6767, 0.5095, 3.889], ["C", 0.1199, 0.1252, 4.038], ["C", 0.6199, 0.3749, 4.038], ["C", 0.491, 0.3286, 5.086], ["C", 0.991, 0.1714, 5.086], ["O", 0.4941, 0.784, -5.619], ["O", 0.9941, 0.716, -5.619], ["O", 0.0059, 0.284, 5.619], ["O", 0.5059, 0.216, 5.619], ["N", 0.1423, 0.9166, -5.353], ["N", 0.6423, 0.5834, -5.353], ["N", 0.1567, 0.552, -1.949], ["N", 0.6567, 0.948, -1.949], ["N", 0.0566, 0.2717, -0.346], ["N", 0.5566, 0.2283, -0.346], ["N", 0.4434, 0.7717, 0.346], ["N", 0.9434, 0.7283, 0.346], ["N", 0.3433, 0.052, 1.949], ["N", 0.8433, 0.448, 1.949], ["N", 0.3577, 0.4167, 5.353], ["N", 0.8577, 0.0833, 5.353], ["H", 0.253, 0.8774, -5.795], ["H", 0.753, 0.6226, -5.795], ["H", 0.1628, 0.9944, -4.709], ["H", 0.6628, 0.5056, -4.709], ["H", 0.3642, 0.4113, -4.581], ["H", 0.8642, 0.0887, -4.581], ["H", 0.3608, 0.8278, -3.228], ["H", 0.8608, 0.6722, -3.228], ["H", 0.1651, 0.3548, -2.675], ["H", 0.6651, 0.1452, -2.675], ["H", 0.1594, 0.7542, -1.373], ["H", 0.6594, 0.7458, -1.373], ["H", 0.3406, 0.2542, 1.373], ["H", 0.8406, 0.2458, 1.373], ["H", 0.3349, 0.8548, 2.675], ["H", 0.8349, 0.6452, 2.675], ["H", 0.1392, 0.3278, 3.228], ["H", 0.6392, 0.1722, 3.228], ["H", 0.1358, 0.9113, 4.581], ["H", 0.6358, 0.5887, 4.581], ["H", 0.3372, 0.4944, 4.709], ["H", 0.8372, 0.0056, 4.709], ["H", 0.247, 0.3774, 5.795], ["H", 0.747, 0.1226, 5.795], ["S", 0.1957, 0.0372, -1.574], ["S", 0.6957, 0.4628, -1.574], ["S", 0.3043, 0.5372, 1.574], ["S", 0.8043, 0.9628, 1.574]], "relaxed_in": "r²SCAN+rVV10"}, "bulk_crystal": {"cell": {"a": 11.541, "b": 9.365, "c": 8.068, "beta": 110.66}, "sites": [["Cd", "2a", 0, 0, 0], ["C", "4e", 0.0751, 0.1659, 0.4021], ["C", "4e", 0.2159, 0.0382, 0.8388], ["C", "4e", 0.2272, 0.6822, 0.4701], ["C", "4e", 0.322, 0.0128, 0.8005], ["C", "4e", 0.3331, 0.7164, 0.4356], ["C", "4e", 0.3834, 0.6165, 0.3523], ["C", "4e", 0.5001, 0.6559, 0.3216], ["O", "4e", 0.4522, 0.2258, 0.6297], ["N", "4e", 0.0214, 0.2425, 0.9436], ["N", "4e", 0.1706, 0.5558, 0.4246], ["N", "4e", 0.4517, 0.0607, 0.2595], ["H", "4e", 0.1654, 0.1372, 0.7993], ["H", "4e", 0.1845, 0.7431, 0.0338], ["H", "4e", 0.3537, 0.095, 0.7322], ["H", "4e", 0.3772, 0.6808, 0.9735], ["H", "4e", 0.3755, 0.09, 0.2859], ["H", "4e", 0.4875, -0.0383, 0.2976], ["S", "4e", 0.151, 0.0382, 0.3467]], "relaxed_in": "r²SCAN+rVV10", "starting_structure": "a measured one from the Crystallography Open Database"}}, "ground_state": {"method": "r²SCAN+rVV10", "program": "dft", "energy_above_hull_meV_per_atom": 202, "magnetic_order": "none"}, "notes_on_the_results": {"notes": ["The layer changes its shape when it's freed, with atoms moving by up to 1.5 Å.", "The crystal's layers may have a better stacking, from which peeling would take more, but the search for it didn't settle.", "The layer's gap comes out indirect, with its valence top at S and its conduction bottom at Y, but by under 0.1 eV, too little for the method to settle.", "In HSE06, by the DFT code, at the same positions and without spin–orbit coupling, the layer's gap is 3.83 eV, direct or nearly so. The crystal's gap in HSE06 is 3.41 eV."]}, "run_times": {"this_property": ["r²SCAN+rVV10 single point, 12 runs (74 atoms): from 10 s to 36 s (both of those: 3×3×3 k-mesh) on 16 vCPUs, summing to 3.8 min.", "r²SCAN+rVV10 relaxation in a fixed cell, 8 runs (74 atoms, 9 k-points, cell with vacuum): from 30 s (6 steps) to 1.9 min (17 steps) on 16 vCPUs, summing to 8.4 min.", "r²SCAN+rVV10 single point with band energies, 2 runs (74 atoms, 9 k-points, cell with vacuum): 42 s (bands at 48 k-points) and 90 s (bands at 33 k-points) on 16 vCPUs.", "HSE06 single point with band energies, 2 runs (74 atoms): 41 s (12 k-points, bands at 3 k-points) and 73 s (4 k-points, bands at 2 k-points, cell with vacuum) on 32 vCPUs (Intel Xeon).", "Together these used 4.9 vCPU-hours."]}}